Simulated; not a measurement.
{"formula": "La2Sc2Ge2C", "space_group": "I4/mmm", "property": "Bader charges", "method": {"name": "r²SCAN, with Bader's analysis of the density", "program": "our DFT code", "known_error": "In our tests on over 100 crystals, our DFT code's and VASP's mean charges of an element differed by 0.01 e in the median, and by about 0.3 e at most, in perchlorates, where our DFT code's match a calculation with all the electrons."}, "notes": ["A Bader charge is not an oxidation state: in a salt it's usually smaller, and in an alloy it also counts how the atoms share the space.", "Our own script averages the atoms' charges, and gives any maximum of the density on a bond between two like atoms of a non-metal or metalloid to those atoms.", "Electrons between the atoms, as in an electride, count as an atom's unless the density has a maximum there."], "structure": {"cell": {"a": 4.491, "c": 16.03}, "sites": [["La", "4e", 0, 0, 0.1639], ["Sc", "4c", 0, 0.5, 0], ["Ge", "4e", 0, 0, 0.3753], ["C", "2a", 0, 0, 0]], "relaxed_in": "r²SCAN", "starting_structure": "a calculated one from the Alexandria database"}, "values": {"mean_charges_e": {"La": 1.49, "Sc": 1.61, "Ge": -2.03, "C": -2.13}, "mean_basin_volumes_Å3": {"La": 25.0, "Sc": 11.0, "Ge": 36.5, "C": 16.7}}, "ground_state": {"method": "r²SCAN", "program": "our DFT code", "energy_above_hull_meV_per_atom": 0, "magnetic_order": "none"}, "run_times": {"this_property": ["Our DFT code, r²SCAN single point with Bader charges (7 atoms, 512 k-points): 18 s on 4 vCPUs (AMD EPYC)."]}}